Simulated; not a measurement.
{"material": "amorphous Nb₀.₆Hf₀.₄O₂.₃ on Si", "family": "amorphous insulators on silicon, germanium and other cubic channels", "design": {"channel": "Si", "host": "Nb", "guest": "Hf", "share": 0.4, "nitrogen": 0}, "what": "one periodic stack of amorphous Nb₀.₆Hf₀.₄O₂.₃ and Si(001), with two interfaces", "formula": "Hf13Nb20O92Si88", "method": "A stack is periodic, with two abrupt interfaces on Si(001), and has no native oxide, interlayer, hydrogen or fixed charge. The insulator has just enough extra anions to take the electrons of the faces' cut bonds. The insulator was melted and quenched between the faces by the learned potential PET-MAD, with every mass set to 25 u, under restraints that keep the channel whole, its back bonds free of anions, the anions apart and the film unpolarised. Then r²SCAN relaxed it for up to about eight steps at one k-point, with the channel's inner planes held, and lined up the two sides by the potentials at their atoms. The insulator's edges are medians over 6 cells of the glass alone, which PET-MAD quenched and r²SCAN relaxed. They are from PBE0 with 1/ε∞ of exact exchange, in one snapshot of PET-MAD's zero-point and 300 K vibrations. The channel's edges are HSE06's at r²SCAN's lattice, with the valence edge raised as spin–orbit coupling raises r²SCAN's. The code is our DFT code, but for the channel's lattice and spin–orbit shift and the glass's ε∞, which are VASP's.", "check_against_measurements": {"summary": "This method failed its check, against internal photoemission from one group on 12 channels and photoemission from seven groups on silicon. Between channels, a change in the insulator's conduction edge over the channel's valence edge was 0.68 eV off (root mean square), where 0.5 was allowed and predicting no change gives 0.70. A change of insulator was 0.69 eV off for electrons, against 0.64, and 0.87 for holes, against 0.92. Without silica, both were about twice as far off as predicting no change. Against internal photoemission, the conduction edges of insulators other than silica lay 0.5 eV too low on silicon, on average, and 0.5 eV too high on germanium. Barriers for holes were 0.7 eV too high on average, and Al₂O₃'s and HfO₂'s on silicon 0.9 to 2.3 eV too high. Nine of the alloy channels weren't compared, SiGe among them. The channel's gap, which the barrier for electrons subtracts, is unchecked, as are the density, the permittivity and the bonds.", "properties": {}}, "caveats": ["The potential feels no long-range field, and it sets where the ions near the interface end up, and so the interface's dipole. Melting eight pairs again in r²SCAN moved their mean barriers by up to 0.7 eV, and the standard errors leave that out.", "A stack has a gap if r²SCAN gives it over 0.3 eV at its one k-point. The others are averaged in, and the mean is unsound if they are the majority.", "By our own rule, a cell is partly crystallised if its cations' strongest Bragg peak is over half a perfect crystal's. Glassy ones have 0.15 to 0.4 of it, and some lie between.", "The hybrid's gaps of these glasses can miss those of real films by about 2 eV either way. Silica's is 9.9 eV against a measured 8.9 (Afanas'ev and Stesmans, 2000)."], "this_stack": {"electron_barrier_ev": 0.515, "hole_barrier_ev": 3.578, "r2scan_gap_at_one_k_point_ev": 0.478}, "mean_of_all_stacks": {"electron_barrier_ev": 0.234, "hole_barrier_ev": 3.859, "percent_with_a_gap": 60.0}, "partly_crystallised": false, "strongest_bragg_peak_of_the_cations": 0.264, "mean_atom_of_the_channel_faces": {"bonds_to_insulator_anions": 2.0, "bonds_to_insulator_cations": 0.0, "bonds_along_the_face": 0.0, "share_with_under_four_bonds": 0.0}, "largest_force_left_ev_angstrom": 0.089, "quench_ps": 13.8, "structure_from_learned_potential": {"lattice_angstrom": [[10.88, 0.0, 0.0], [0.0, 10.88, 0.0], [0.0, 0.0, 34.905]], "sites_fractional": [["Si", 0.0267, 0.027, 0.3947], ["Si", 0.2475, 0.2244, 0.3875], ["Si", 0.9815, 0.4769, 0.3898], ["Si", 0.2739, 0.773, 0.3921], ["Si", 0.4797, 0.9843, 0.3817], ["Si", 0.7659, 0.2725, 0.395], ["Si", 0.5373, 0.5258, 0.3976], ["Si", 0.7396, 0.739, 0.3868], ["Si", 0.1315, 0.3739, 0.3529], ["Si", 0.373, 0.1228, 0.3438], ["Si", 0.1228, 0.8743, 0.3542], ["Si", 0.38, 0.6205, 0.3561], ["Si", 0.6264, 0.3779, 0.3543], ["Si", 0.8754, 0.1276, 0.3556], ["Si", 0.6306, 0.8766, 0.3484], ["Si", 0.8787, 0.6221, 0.3504], ["Si", 0.0011, 0.25, 0.3137], ["Si", 0.2425, 0.9941, 0.3104], ["Si", 0.0015, 0.7514, 0.313], ["Si", 0.2538, 0.5019, 0.3141], ["Si", 0.5046, 0.2557, 0.312], ["Si", 0.7559, 0.0056, 0.3127], ["Si", 0.4986, 0.7466, 0.3128], ["Si", 0.7489, 0.4986, 0.3123], ["Si", 0.125, 0.125, 0.2727], ["Si", 0.375, 0.375, 0.2727], ["Si", 0.125, 0.625, 0.2727], ["Si", 0.375, 0.875, 0.2727], ["Si", 0.625, 0.125, 0.2727], ["Si", 0.875, 0.375, 0.2727], ["Si", 0.625, 0.625, 0.2727], ["Si", 0.875, 0.875, 0.2727], ["Si", 0.0, 0.0, 0.2338], ["Si", 0.25, 0.25, 0.2338], ["Si", 0.0, 0.5, 0.2338], ["Si", 0.25, 0.75, 0.2338], ["Si", 0.5, 0.0, 0.2338], ["Si", 0.75, 0.25, 0.2338], ["Si", 0.5, 0.5, 0.2338], ["Si", 0.75, 0.75, 0.2338], ["Si", 0.125, 0.375, 0.1948], ["Si", 0.375, 0.125, 0.1948], ["Si", 0.125, 0.875, 0.1948], ["Si", 0.375, 0.625, 0.1948], ["Si", 0.625, 0.375, 0.1948], ["Si", 0.875, 0.125, 0.1948], ["Si", 0.625, 0.875, 0.1948], ["Si", 0.875, 0.625, 0.1948], ["Si", 0.0, 0.25, 0.1558], ["Si", 0.25, 0.0, 0.1558], ["Si", 0.0, 0.75, 0.1558], ["Si", 0.25, 0.5, 0.1558], ["Si", 0.5, 0.25, 0.1558], ["Si", 0.75, 0.0, 0.1558], ["Si", 0.5, 0.75, 0.1558], ["Si", 0.75, 0.5, 0.1558], ["Si", 0.125, 0.125, 0.1169], ["Si", 0.375, 0.375, 0.1169], ["Si", 0.125, 0.625, 0.1169], ["Si", 0.375, 0.875, 0.1169], ["Si", 0.625, 0.125, 0.1169], ["Si", 0.875, 0.375, 0.1169], ["Si", 0.625, 0.625, 0.1169], ["Si", 0.875, 0.875, 0.1169], ["Si", 0.9931, 0.0013, 0.0783], ["Si", 0.254, 0.2466, 0.0781], ["Si", 0.9942, 0.5034, 0.0778], ["Si", 0.2506, 0.7508, 0.0775], ["Si", 0.4989, 0.9951, 0.0757], ["Si", 0.7506, 0.25, 0.0784], ["Si", 0.4939, 0.5022, 0.0786], ["Si", 0.7458, 0.7561, 0.075], ["Si", 0.1235, 0.3731, 0.0428], ["Si", 0.3657, 0.1125, 0.0369], ["Si", 0.1189, 0.8761, 0.0411], ["Si", 0.3688, 0.6205, 0.0373], ["Si", 0.6188, 0.3735, 0.0423], ["Si", 0.866, 0.1211, 0.0378], ["Si", 0.6181, 0.8757, 0.0314], ["Si", 0.8685, 0.6266, 0.0365], ["Si", 0.0115, 0.2386, 0.0052], ["Si", 0.2038, 0.0187, 0.9976], ["Si", 0.0226, 0.7317, 0.0013], ["Si", 0.2192, 0.5102, 0.0008], ["Si", 0.5139, 0.2281, 0.005], ["Si", 0.7237, 0.0299, 0.9923], ["Si", 0.5021, 0.7235, 0.9949], ["Si", 0.7121, 0.5197, 0.0028], ["O", 0.0243, 0.5249, 0.4316], ["O", 0.6376, 0.6394, 0.4012], ["O", 0.2428, 0.4508, 0.9578], ["O", 0.1176, 0.8943, 0.5834], ["O", 0.8583, 0.9615, 0.6084], ["O", 0.1583, 0.3027, 0.8353], ["O", 0.197, 0.6698, 0.9182], ["Nb", 0.1074, 0.5265, 0.9036], ["O", 0.8534, 0.8994, 0.7016], ["O", 0.5213, 0.4819, 0.441], ["O", 0.8138, 0.9436, 0.8558], ["O", 0.2817, 0.4493, 0.8873], ["Hf", 0.9234, 0.816, 0.8263], ["Nb", 0.8175, 0.0717, 0.8987], ["O", 0.6772, 0.2739, 0.8201], ["O", 0.0188, 0.4764, 0.5258], ["O", 0.4024, 0.6409, 0.7668], ["Nb", 0.506, 0.9777, 0.7112], ["O", 0.5238, 0.085, 0.7473], ["O", 0.9932, 0.2752, 0.4734], ["O", 0.8334, 0.9058, 0.5118], ["O", 0.3096, 0.6344, 0.8399], ["Nb", 0.0356, 0.6409, 0.5394], ["O", 0.0072, 0.802, 0.8784], ["O", 0.12, 0.6205, 0.9937], ["O", 0.8337, 0.8276, 0.7694], ["O", 0.9487, 0.6081, 0.7395], ["O", 0.9212, 0.1684, 0.8531], ["O", 0.2479, 0.8626, 0.8878], ["O", 0.695, 0.7539, 0.8766], ["Nb", 0.1854, 0.7688, 0.6104], ["Nb", 0.4904, 0.7579, 0.5778], ["Nb", 0.1883, 0.8865, 0.7039], ["O", 0.0791, 0.5335, 0.8526], ["Hf", 0.0915, 0.189, 0.8773], ["O", 0.1275, 0.7999, 0.6603], ["O", 0.9198, 0.7404, 0.5626], ["Hf", 0.9316, 0.4495, 0.4752], ["O", 0.5158, 0.5848, 0.8915], ["O", 0.1479, 0.7412, 0.5158], ["Nb", 0.3958, 0.1077, 0.4601], ["O", 0.332, 0.971, 0.6931], ["Hf", 0.9398, 0.9287, 0.5609], ["O", 0.8113, 0.231, 0.9158], ["Nb", 0.9145, 0.9754, 0.7497], ["O", 0.9956, 0.0056, 0.4409], ["Hf", 0.9821, 0.5521, 0.7926], ["O", 0.8316, 0.1211, 0.7595], ["O", 0.6004, 0.5846, 0.8158], ["O", 0.2201, 0.1294, 0.4825], ["Nb", 0.5625, 0.6982, 0.7722], ["O", 0.513, 0.1664, 0.4912], ["Nb", 0.6652, 0.5917, 0.8647], ["O", 0.9201, 0.652, 0.49], ["Nb", 0.249, 0.6924, 0.792], ["O", 0.9461, 0.321, 0.973], ["O", 0.3978, 0.6296, 0.4914], ["Nb", 0.8657, 0.3971, 0.928], ["O", 0.9594, 0.5521, 0.9292], ["O", 0.0012, 0.802, 0.96], ["O", 0.7773, 0.0015, 0.9485], ["O", 0.3706, 0.9444, 0.4727], ["Hf", 0.6233, 0.9114, 0.8532], ["O", 0.9238, 0.3806, 0.7915], ["O", 0.0166, 0.0641, 0.5291], ["O", 0.6239, 0.9945, 0.6724], ["Nb", 0.8062, 0.7764, 0.4793], ["Hf", 0.3756, 0.7061, 0.9011], ["O", 0.599, 0.8374, 0.8034], ["Hf", 0.5567, 0.5477, 0.4959], ["O", 0.2147, 0.7664, 0.7378], ["O", 0.7523, 0.4458, 0.4814], ["O", 0.9957, 0.9633, 0.7968], ["O", 0.3008, 0.863, 0.803], ["O", 0.6129, 0.6233, 0.9895], ["Nb", 0.0541, 0.1193, 0.4807], ["O", 0.7677, 0.4635, 0.8844], ["O", 0.5471, 0.6202, 0.5556], ["O", 0.1114, 0.1362, 0.9899], ["O", 0.747, 0.4529, 0.9628], ["Nb", 0.3237, 0.9533, 0.8465], ["O", 0.6532, 0.0869, 0.8785], ["O", 0.7636, 0.2033, 0.5203], ["O", 0.5351, 0.8222, 0.7306], ["O", 0.8012, 0.8038, 0.4252], ["O", 0.3323, 0.2401, 0.4254], ["Hf", 0.8429, 0.2331, 0.8051], ["O", 0.2445, 0.2041, 0.9158], ["O", 0.2119, 0.9467, 0.9573], ["O", 0.6767, 0.6249, 0.741], ["O", 0.4055, 0.3477, 0.8211], ["O", 0.0375, 0.3481, 0.904], ["Hf", 0.5267, 0.2259, 0.8447], ["O", 0.5104, 0.0608, 0.4202], ["Hf", 0.8197, 0.7139, 0.7189], ["O", 0.0119, 0.0325, 0.9084], ["O", 0.355, 0.749, 0.6158], ["O", 0.4845, 0.2961, 0.895], ["O", 0.874, 0.3772, 0.4048], ["O", 0.661, 0.7091, 0.4908], ["Nb", 0.2608, 0.4339, 0.8303], ["O", 0.7135, 0.2324, 0.4363], ["O", 0.4624, 0.8495, 0.8746], ["O", 0.4679, 0.0521, 0.8358], ["Nb", 0.6636, 0.2781, 0.4901], ["O", 0.6169, 0.1355, 0.9861], ["O", 0.0789, 0.7251, 0.8026], ["Nb", 0.3476, 0.3286, 0.9262], ["O", 0.2053, 0.0705, 0.8489], ["O", 0.4373, 0.7457, 0.9536], ["Hf", 0.3076, 0.7788, 0.4884], ["O", 0.1289, 0.6247, 0.5885], ["O", 0.1353, 0.1309, 0.4009], ["Hf", 0.7421, 0.8834, 0.6449], ["O", 0.1865, 0.5155, 0.7858], ["O", 0.3991, 0.8336, 0.5412], ["O", 0.8558, 0.6415, 0.8234], ["O", 0.5562, 0.3842, 0.5182], ["O", 0.7678, 0.7166, 0.6644], ["O", 0.074, 0.9957, 0.7226], ["O", 0.6155, 0.8436, 0.603], ["Nb", 0.0919, 0.8721, 0.9186], ["O", 0.2354, 0.748, 0.4358], ["O", 0.4373, 0.2996, 0.9717], ["O", 0.3821, 0.8774, 0.3934]]}, "structure_after_r2scan": {"lattice_angstrom": [[10.88, 0.0, 0.0], [0.0, 10.88, 0.0], [0.0, 0.0, 34.905]], "sites_fractional": [["Si", 0.0316, 0.0281, 0.3933], ["Si", 0.2484, 0.2257, 0.385], ["Si", 0.9834, 0.4766, 0.3869], ["Si", 0.2723, 0.7718, 0.3898], ["Si", 0.4784, 0.9808, 0.3814], ["Si", 0.7683, 0.2738, 0.3926], ["Si", 0.539, 0.5227, 0.3939], ["Si", 0.7392, 0.7351, 0.3853], ["Si", 0.1327, 0.3738, 0.3512], ["Si", 0.3738, 0.1196, 0.3431], ["Si", 0.1238, 0.8754, 0.3533], ["Si", 0.3802, 0.6195, 0.3555], ["Si", 0.6282, 0.3763, 0.3523], ["Si", 0.8776, 0.1264, 0.3555], ["Si", 0.6308, 0.8761, 0.3485], ["Si", 0.8789, 0.6216, 0.349], ["Si", 0.0012, 0.249, 0.3129], ["Si", 0.2426, 0.9937, 0.3096], ["Si", 0.0016, 0.7523, 0.3122], ["Si", 0.2547, 0.5025, 0.3129], ["Si", 0.5039, 0.2543, 0.3112], ["Si", 0.7562, 0.005, 0.3124], ["Si", 0.4986, 0.7468, 0.3124], ["Si", 0.7495, 0.4983, 0.311], ["Si", 0.125, 0.125, 0.2727], ["Si", 0.375, 0.375, 0.2727], ["Si", 0.125, 0.625, 0.2727], ["Si", 0.375, 0.875, 0.2727], ["Si", 0.625, 0.125, 0.2727], ["Si", 0.875, 0.375, 0.2727], ["Si", 0.625, 0.625, 0.2727], ["Si", 0.875, 0.875, 0.2727], ["Si", 0.0, 0.0, 0.2338], ["Si", 0.25, 0.25, 0.2338], ["Si", 0.0, 0.5, 0.2338], ["Si", 0.25, 0.75, 0.2338], ["Si", 0.5, 0.0, 0.2338], ["Si", 0.75, 0.25, 0.2338], ["Si", 0.5, 0.5, 0.2338], ["Si", 0.75, 0.75, 0.2338], ["Si", 0.125, 0.375, 0.1948], ["Si", 0.375, 0.125, 0.1948], ["Si", 0.125, 0.875, 0.1948], ["Si", 0.375, 0.625, 0.1948], ["Si", 0.625, 0.375, 0.1948], ["Si", 0.875, 0.125, 0.1948], ["Si", 0.625, 0.875, 0.1948], ["Si", 0.875, 0.625, 0.1948], ["Si", 0.0, 0.25, 0.1558], ["Si", 0.25, 0.0, 0.1558], ["Si", 0.0, 0.75, 0.1558], ["Si", 0.25, 0.5, 0.1558], ["Si", 0.5, 0.25, 0.1558], ["Si", 0.75, 0.0, 0.1558], ["Si", 0.5, 0.75, 0.1558], ["Si", 0.75, 0.5, 0.1558], ["Si", 0.125, 0.125, 0.1169], ["Si", 0.375, 0.375, 0.1169], ["Si", 0.125, 0.625, 0.1169], ["Si", 0.375, 0.875, 0.1169], ["Si", 0.625, 0.125, 0.1169], ["Si", 0.875, 0.375, 0.1169], ["Si", 0.625, 0.625, 0.1169], ["Si", 0.875, 0.875, 0.1169], ["Si", 0.9939, 0.0011, 0.0783], ["Si", 0.2549, 0.247, 0.0785], ["Si", 0.9955, 0.504, 0.0779], ["Si", 0.2516, 0.7504, 0.0778], ["Si", 0.4999, 0.9961, 0.076], ["Si", 0.7514, 0.2501, 0.0788], ["Si", 0.495, 0.5019, 0.0787], ["Si", 0.7471, 0.7567, 0.0755], ["Si", 0.1284, 0.3765, 0.0431], ["Si", 0.3693, 0.1162, 0.0374], ["Si", 0.123, 0.8784, 0.0414], ["Si", 0.3726, 0.6229, 0.0374], ["Si", 0.6231, 0.3761, 0.0426], ["Si", 0.869, 0.1242, 0.0379], ["Si", 0.623, 0.8792, 0.032], ["Si", 0.8715, 0.6298, 0.0368], ["Si", 0.0177, 0.24, 0.0068], ["Si", 0.2095, 0.0226, 0.9991], ["Si", 0.0267, 0.7347, 0.002], ["Si", 0.2231, 0.5144, 0.001], ["Si", 0.5186, 0.2315, 0.0061], ["Si", 0.7268, 0.0352, 0.9934], ["Si", 0.5096, 0.7277, 0.9969], ["Si", 0.7158, 0.5238, 0.0037], ["O", 0.0308, 0.5227, 0.4285], ["O", 0.6382, 0.6373, 0.4021], ["O", 0.247, 0.4589, 0.9569], ["O", 0.1302, 0.89, 0.5788], ["O", 0.8733, 0.9668, 0.6039], ["O", 0.1631, 0.3073, 0.8345], ["O", 0.2083, 0.6811, 0.9196], ["Nb", 0.1223, 0.5341, 0.9055], ["O", 0.8851, 0.9169, 0.7044], ["O", 0.5251, 0.4656, 0.4362], ["O", 0.828, 0.9477, 0.8575], ["O", 0.2925, 0.4527, 0.8874], ["Hf", 0.9468, 0.8319, 0.8265], ["Nb", 0.8298, 0.0774, 0.9004], ["O", 0.6902, 0.2789, 0.8197], ["O", 0.0174, 0.4743, 0.5239], ["O", 0.432, 0.6646, 0.7664], ["Nb", 0.558, 0.968, 0.713], ["O", 0.5811, 0.0834, 0.7459], ["O", 0.9879, 0.2758, 0.4697], ["O", 0.8492, 0.9162, 0.5074], ["O", 0.3325, 0.644, 0.8408], ["Nb", 0.0468, 0.6357, 0.5373], ["O", 0.0225, 0.809, 0.8795], ["O", 0.1228, 0.6232, 0.993], ["O", 0.8554, 0.8532, 0.772], ["O", 0.961, 0.6364, 0.7392], ["O", 0.9339, 0.1765, 0.853], ["O", 0.2592, 0.8728, 0.8881], ["O", 0.7022, 0.7593, 0.8813], ["Nb", 0.1963, 0.7671, 0.6071], ["Nb", 0.5044, 0.7592, 0.5685], ["Nb", 0.223, 0.8816, 0.7059], ["O", 0.1006, 0.5413, 0.8539], ["Hf", 0.102, 0.1954, 0.8787], ["O", 0.1683, 0.814, 0.6586], ["O", 0.9325, 0.7479, 0.5559], ["Hf", 0.935, 0.4527, 0.4718], ["O", 0.5187, 0.5882, 0.8978], ["O", 0.1813, 0.7148, 0.5169], ["Nb", 0.3946, 0.1196, 0.4579], ["O", 0.3808, 0.9475, 0.7026], ["Hf", 0.9549, 0.9345, 0.5562], ["O", 0.8258, 0.2379, 0.9158], ["Nb", 0.9488, 0.9907, 0.7506], ["O", 0.0036, 0.0029, 0.4397], ["Hf", 0.9988, 0.5717, 0.7903], ["O", 0.8735, 0.1417, 0.7602], ["O", 0.614, 0.5864, 0.8215], ["O", 0.2257, 0.1651, 0.4813], ["Nb", 0.5961, 0.6935, 0.7769], ["O", 0.5163, 0.1672, 0.4899], ["Nb", 0.6677, 0.5968, 0.872], ["O", 0.9438, 0.6575, 0.4858], ["Nb", 0.2725, 0.6987, 0.7937], ["O", 0.9585, 0.3252, 0.9734], ["O", 0.4359, 0.6625, 0.4746], ["Nb", 0.8804, 0.4032, 0.9304], ["O", 0.9716, 0.5593, 0.9294], ["O", 0.0088, 0.8065, 0.9603], ["O", 0.7844, 0.008, 0.9493], ["O", 0.3385, 0.9619, 0.4686], ["Hf", 0.6376, 0.9168, 0.855], ["O", 0.9384, 0.4007, 0.7929], ["O", 0.0338, 0.0692, 0.5252], ["O", 0.6437, 0.9954, 0.6673], ["Nb", 0.8286, 0.783, 0.4757], ["Hf", 0.3856, 0.7214, 0.9039], ["O", 0.6182, 0.8417, 0.8053], ["Hf", 0.5763, 0.5536, 0.4864], ["O", 0.2272, 0.7533, 0.7374], ["O", 0.7548, 0.4564, 0.4758], ["O", 0.0298, 0.9735, 0.7983], ["O", 0.3154, 0.8737, 0.8029], ["O", 0.6162, 0.6246, 0.9882], ["Nb", 0.0649, 0.1276, 0.4766], ["O", 0.7772, 0.472, 0.887], ["O", 0.5482, 0.6186, 0.5463], ["O", 0.1148, 0.1374, 0.99], ["O", 0.7582, 0.4576, 0.9639], ["Nb", 0.3377, 0.9626, 0.847], ["O", 0.6662, 0.0938, 0.8789], ["O", 0.7657, 0.2223, 0.519], ["O", 0.6279, 0.8202, 0.7308], ["O", 0.8097, 0.8024, 0.4218], ["O", 0.3394, 0.247, 0.4215], ["Hf", 0.8606, 0.2504, 0.8058], ["O", 0.255, 0.2106, 0.9174], ["O", 0.2214, 0.9528, 0.9579], ["O", 0.7084, 0.6133, 0.7476], ["O", 0.4137, 0.3486, 0.8228], ["O", 0.0498, 0.3561, 0.9041], ["Hf", 0.5425, 0.2305, 0.8458], ["O", 0.5086, 0.0577, 0.4201], ["Hf", 0.8238, 0.7401, 0.7206], ["O", 0.022, 0.0398, 0.909], ["O", 0.3647, 0.7413, 0.6037], ["O", 0.4953, 0.2998, 0.8959], ["O", 0.8739, 0.3806, 0.4025], ["O", 0.6888, 0.7111, 0.4894], ["Nb", 0.2682, 0.4355, 0.8312], ["O", 0.7156, 0.234, 0.4341], ["O", 0.4742, 0.8606, 0.876], ["O", 0.484, 0.058, 0.8353], ["Nb", 0.6621, 0.2824, 0.4869], ["O", 0.6195, 0.1396, 0.9854], ["O", 0.1037, 0.7348, 0.8043], ["Nb", 0.359, 0.3346, 0.9271], ["O", 0.224, 0.0835, 0.8504], ["O", 0.4451, 0.7598, 0.9557], ["Hf", 0.3153, 0.7843, 0.4817], ["O", 0.1202, 0.626, 0.5905], ["O", 0.1375, 0.1354, 0.4021], ["Hf", 0.7518, 0.8844, 0.6369], ["O", 0.2083, 0.5243, 0.786], ["O", 0.4267, 0.8435, 0.5316], ["O", 0.878, 0.6608, 0.8212], ["O", 0.5582, 0.3956, 0.5125], ["O", 0.7896, 0.7339, 0.6646], ["O", 0.114, 0.9959, 0.7244], ["O", 0.6342, 0.8339, 0.5967], ["Nb", 0.1036, 0.8775, 0.9204], ["O", 0.2249, 0.7478, 0.4329], ["O", 0.4428, 0.3078, 0.9732], ["O", 0.3847, 0.8716, 0.3942]]}, "definitions": "The barrier for holes is the channel's valence edge less the insulator's, and that for electrons is the insulator's conduction edge less the channel's. By our own rule, the glass's valence edge passes over one filled level for every 20 anions, which in oxides usually puts it 0.2 to 0.7 eV under the highest, and with nitrogen can put it further. Its conduction edge passes over up to as many empty levels that are spread over fewer than ten atoms.", "run_times": ["r²SCAN and HSE06 on the channel's crystal in our DFT code (8 atoms): 26 s on 16 vCPUs (Intel Xeon).", "melt, quench and vibrations of the glass with PET-MAD, 6 runs (99 atoms): 2,102 to 2,988 s each on 4 vCPUs (AMD EPYC).", "r²SCAN relaxation of the glass in our DFT code, 6 runs (99 atoms): 211 to 707 s each on 16 vCPUs (AMD EPYC, Intel Xeon).", "levels of the glass in our DFT code, once with HSE06 and twice with dielectric-dependent PBE0, 6 runs (99 atoms): 361 to 695 s each on 16 vCPUs (AMD EPYC, Intel Xeon).", "melt and quench of the insulator on the channel with PET-MAD, 10 runs (213 atoms): 526 to 1,252 s each on 16 vCPUs (AMD EPYC, Intel Xeon).", "r²SCAN relaxation of the stack in our DFT code, 10 runs (213 atoms): 160 to 534 s each on 16 vCPUs (AMD EPYC, Intel Xeon)."]}